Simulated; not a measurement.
{"step": "AlCl3* → AlCl2* + Cl*", "face": "Rh(111)", "about": "Part of a network of reactions for the thermal atomic layer deposition of Rh on itself. The slab was cut from the crystal at rev-vdW-DF2's lattice (a = 3.811 Å), and is 6.6 Å thick, with its lowest 50% of atoms held. In rev-vdW-DF2's tests of this slab with Cl, CO and an adatom, a finer k-mesh than the energies' moved an energy of adsorption by up to 0.01 eV (0.6%), a wider cell (where the site was the same) by 0.04 eV (2.1%), and more held layers by 0.06 eV (3.0%), where the percentages are of those energies' mean size. The clean slab has no moment in rev-vdW-DF2, but r²SCAN+rVV10 has a magnetic state that is 3 meV an atom lower, which isn't used.", "method": "Plane-wave PAW DFT in our DFT code. rev-vdW-DF2 made the structures and vibrations, from starts that learned potentials proposed, and r²SCAN+rVV10, optB88-vdW and RPBE are single points on those structures. optB88-vdW is close kin to rev-vdW-DF2, so their agreement shows little, and RPBE has no dispersion, so it binds large fragments too weakly. A star marks what is adsorbed. Each fragment is alone in its cell on a clean face, where a film that grows is crowded and rough. Energies are electronic, with no zero-point energy unless they say so. The slab is Rh64, with its lowest 32 atoms held, in a cell of 1.01 nm² by 22.5 Å, with a dipole correction. Its k-mesh is 2×2 shifted for structures and 3×3 shifted for energies, which are extrapolated from a Gaussian smearing of 0.2 eV. Each energy had a search for lower electronic states. rev-vdW-DF2's also tested for a magnet, and the other methods have spin only where it found one. Wavenumbers are with the slab held still, so by the reduced mass the stretch of a bond to one of its atoms is too low, by up to about half where that atom is much the lighter. Reactants and products are each at their lowest found, and apart, from runs that aren't among those timed here. For a metal complex that any cycle doses, a whole silane, H2, O2, O3 and N2O, that is only among the forms in which it lands from the gas. Free molecules and solids were relaxed in rev-vdW-DF2 too, in cells and meshes of their own, and each method has one cutoff for them and the slab. Atoms count as bonded within 1.22 times the sum of their covalent radii plus 0.1 Å, and hollows of different stacking aren't told apart.", "search": "The learned potential PET-MAD began 18 scans and 40 guesses with the bonds half made, and refined the lowest, which it also tried at 24 other places. Another learned potential climbed from 32 copies of the lowest tops. DFT tried 3 of the lowest paths, and a lower one may exist. Moves between sites and conformers are taken to be faster than the step. One calculator jumped between all these structures, which is the likely cause of any warning on its trajectory's energy.", "known_errors": ["Against 15 barriers of small molecules on Ru, Rh, Ir and NiAl, derived from measurements (three are those of functionals that match molecular beams, one of them RPBE), the mean absolute error was 0.41 eV (46% of the mean size) in rev-vdW-DF2, 0.50 (55%) in r²SCAN+rVV10, 0.35 (39%) in optB88-vdW and 0.16 (18%) in RPBE. On average rev-vdW-DF2 put the 7 from the gas 0.56 eV (77%) too low, the 5 splittings on the surface 0.29 eV (31%) too low and the 3 recombinations 0.28 eV (22%) too high. In rev-vdW-DF2, 29 differences between them of over 0.2 eV (0.87 on average) were 58% off, and 86% had the right sign. So rev-vdW-DF2 missed our pass mark (0.2 eV and 25%, with differences under 50% off and 85% right in sign). RPBE met it. Trends between faces are barely tested. No measured case had a halogen, a precursor or a large ligand, or was on Mo or a silicide.", "In all 26 whole reactions that were checked against tabulated enthalpies (of metal halides, carbonyls and RuO₄), all four methods put the way from the gaseous precursor to the film too far uphill, by a mean 1.6 to 1.9 eV a molecule (47% to 57% of the mean size). Their spread doesn't show this error, and how it's shared among the steps is unknown.", "A random 162 steps were searched again on PET-MAD alone, about three times as hard and from another seed. In rev-vdW-DF2 its top was over 0.1 eV lower (about 14% of a typical barrier) in 24, and that much higher in 11. Only 10 of the lower ones were converged saddles that lead to the products, and those were at most 0.5 eV lower.", "As a test of the program alone, VASP made r²SCAN+rVV10 single points on the same structures for 1099 steps of smaller fragments without spin. Its barriers differed from our DFT code's by a mean 0.004 eV (0.6% of their mean size), and by at most 0.03."], "outcome": "The top is a saddle that was converged on DFT's forces, with a negative curvature along its mode. DFT relaxations from its two sides gave the structures before and after it. Those could stop at 0.05 eV/Å, so either may be a shelf and no true minimum.", "top_above_the_reactants_eV": {"rev-vdW-DF2": 0.09, "r²SCAN+rVV10": 0.09, "optB88-vdW": 0.12, "RPBE": 0.15, "range": "0.06 eV, 53% of their mean size (0.03 eV without RPBE)"}, "top_above_the_free_molecule_eV": {"rev-vdW-DF2": -2.03, "r²SCAN+rVV10": -2.44, "optB88-vdW": -2.01, "RPBE": -0.78, "range": "1.66 eV, 91% of their mean size (0.43 eV without RPBE)", "signs": "agree"}, "reaction_energy_eV": {"rev-vdW-DF2": -0.25, "r²SCAN+rVV10": -0.26, "optB88-vdW": -0.17, "RPBE": -0.14, "range": "0.12 eV, 59% of their mean size (0.09 eV without RPBE)", "signs": "agree"}, "rates": {"about": "By transition-state theory, at kT/h over the highest in free energy of the top and the two sides, with no tunnelling, diffusion or count of equivalent paths. Where two fragments meet, a constant is per site, and is to be multiplied by both coverages. The adsorbate's atoms vibrate harmonically on a rigid slab, with imaginary modes and those under 50 cm⁻¹ raised to that, which understates the entropy of what is loosely bound.", "°C": [200, 300, 400], "forward": {"rev-vdW-DF2_zero_point_change_to_the_top_eV": -0.01, "rev-vdW-DF2_prefactor_over_the_top_at_300_°C_per_s": "2.5e+12", "log10_rate_constant_per_s": {"rev-vdW-DF2": [11.5, 11.7, 11.8], "r²SCAN+rVV10": [11.6, 11.8, 11.9], "optB88-vdW": [11.2, 11.5, 11.6], "RPBE": [10.9, 11.2, 11.4], "range": [0.7, 0.6, 0.5], "range_without_RPBE": [0.4, 0.3, 0.3]}}, "backward": {"rev-vdW-DF2_zero_point_change_to_the_top_eV": -0.01, "rev-vdW-DF2_prefactor_over_the_top_at_300_°C_per_s": "3.4e+12", "log10_rate_constant_per_s": {"rev-vdW-DF2": [9.0, 9.6, 10.1], "r²SCAN+rVV10": [8.9, 9.5, 10.0], "optB88-vdW": [9.5, 10.0, 10.4], "RPBE": [9.5, 10.0, 10.4], "range": [0.6, 0.5, 0.4], "range_without_RPBE": [0.6, 0.5, 0.4]}}, "from_the_gas": {"about": "Of an ideal gas that is trapped at every collision, and then either leaves or takes this step, on 15 sites a nm².", "collisions_per_site_and_s_at_10_Pa": [7000.0, 6400.0, 5900.0], "log10_chance_per_collision": {"rev-vdW-DF2": [0.0, 0.0, 0.0], "r²SCAN+rVV10": [0.0, 0.0, 0.0], "optB88-vdW": [0.0, 0.0, 0.0], "RPBE": [0.0, 0.0, 0.0], "range": [0.0, 0.0, 0.0], "range_without_RPBE": [0.0, 0.0, 0.0]}}}, "in_rev-vdW-DF2": {"apart": {"AlCl3*": "Al to 3 Rh; Cl to 1 Rh (×2)", "AlCl2*": "Al to 3 Rh; Cl to 1 Rh", "Cl*": "Cl to 3 Rh"}, "along_the_path": {"before": {"eV_against_the_top_on_the_structures_mesh": -0.07, "parting_Al1–Cl3_Å": 2.26, "bonded": "Al to 3 Rh; Cl to 1 Rh (×2)"}, "top": {"eV_against_the_top_on_the_structures_mesh": 0.0, "parting_Al1–Cl3_Å": 2.5, "bonded": "Al to 3 Rh; Cl to 2 Rh; Cl to 1 Rh"}, "after": {"eV_against_the_top_on_the_structures_mesh": -0.25, "parting_Al1–Cl3_Å": 3.31, "bonded": "Al to 3 Rh; Cl to 3 Rh; Cl to 1 Rh"}}, "at_the_top": {"bonds_to_the_slab_Å": {"Al1–Rh(s)": [2.48, 2.54, 2.95], "Cl3–Rh(s)": [2.41, 2.81], "Cl4–Rh(s)": [2.46]}, "own_bonds_Å": {"Al1–Cl2": 2.11, "Al1–Cl3": 2.5, "Al1–Cl4": 2.25}, "bader_charge_e": 0.22, "bader_charges_e": {"Al1": 2.19, "Cl2": -0.78, "Cl3": -0.54, "Cl4": -0.65}, "work_function_eV": {"clean": 5.43, "with_it": 5.81}, "d_band_centre_of_the_bonded_atoms_when_clean_eV": -1.77, "largest_move_of_a_slab_atom_Å": 0.1, "wavenumbers_cm-1": "69i 29 35 67 94 104 144 176 214 251 359 521", "structure_Å": "Al1 0.00 0.00 2.11; Cl2 1.31 -0.07 3.77; Cl3 -0.78 2.37 2.23; Cl4 -1.97 -0.99 2.55; Rh(s) -1.89 -1.01 0.09; Rh(s) 0.86 -1.01 0.02; Rh(s) -0.52 1.38 0.05; Rh(s) -1.90 3.70 0.02"}}, "run_times": ["a search for a fragment's poses with the learned potential PET-MAD (68 atoms): 505 s on 16 vCPUs (AMD EPYC).", "a search for a step's saddles with the learned potential PET-MAD (68 atoms): 659 s on 16 vCPUs (AMD EPYC).", "rev-vdW-DF2 search for a saddle and its ends in our DFT code, with the learned potential PET-MAD choosing the steps, 3 runs (68 atoms): 230 to 1,141 s each on 16 vCPUs (AMD EPYC, Intel Xeon).", "rev-vdW-DF2 relaxation of a slab in our DFT code (64 atoms): 27 s on 16 vCPUs (AMD EPYC).", "rev-vdW-DF2 single point on a slab in our DFT code, with a search for lower electronic states, 3 runs (64 to 68 atoms): 21 to 332 s each on 16 vCPUs (AMD EPYC, Intel Xeon).", "r²SCAN+rVV10 single point on a slab in our DFT code, with a search for lower electronic states, 2 runs (64 to 68 atoms): 103 to 150 s each on 16 vCPUs (AMD EPYC).", "optB88-vdW single point on a slab in our DFT code, with a search for lower electronic states, 2 runs (64 to 68 atoms): 43 to 49 s each on 16 vCPUs (AMD EPYC).", "RPBE single point on a slab in our DFT code, with a search for lower electronic states, 2 runs (64 to 68 atoms): 26 to 84 s each on 16 vCPUs (AMD EPYC, Intel Xeon).", "searches for saddles and their ends with a learned potential, and not DFT (68 atoms): 26 s on one shared H100.", "rev-vdW-DF2 force constants of an adsorbate by finite differences in our DFT code (68 atoms): 349 s on 16 vCPUs (AMD EPYC)."]}